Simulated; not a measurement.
{"formula": "Hf9Re4B", "space_group": "P6_3/mmc", "property": "orbital make-up of the electronic states", "method": {"name": "r²SCAN, with Löwdin's projections of the states", "program": "our DFT code", "known_error": "In our tests on 61 crystals, our DFT code and VASP agreed within 0.05 eV on a centre and 1 point on a share nine times in ten, but another choice of orbitals often changes a share by 10 to 60% of itself, and typically moves a centre by 0.1 eV, or by 0.3 for an early metal's d and 0.7 for a metal's p."}, "notes": ["Our DFT code projects the states on free atoms' orbitals, made orthogonal by Löwdin's method, and our own script averages over energy, so counts and shares are approximate.", "A shell's centre is the mean energy of the middle 80% of its filled states, over all its element's atoms, and its marks are the means around their 10% and 90% points. Its count includes its share of the bonds, so a formally empty shell has one too.", "Energies are from the Fermi level, and states are counted down to −12 eV, or −17 for Hf 5d and B 2p. A shell may have gaps between its marks, so its centre is a mean and needn't be a level. Weight in a distant band can pull a mark far out, and the centre too.", "Densities of states are of both spins, and are converged to about 5%, except beside narrow peaks and in dips. Those at the Fermi level are averaged over about 0.1 eV, so beside a steep edge they take in its tail.", "The rest of the states lies in shells that aren't named, such as most elements' outer s, or in no orbital, as between the atoms. Most metals' empty p shells aren't projected on, so their neighbours' counts and shares take in part of that weight.", "These states are calculated without spin–orbit coupling, which would split Hf 5d and Re 5d."], "structure": {"cell": {"a": 8.423, "c": 8.524}, "sites": [["Hf", "6h", 0.5412, 0.0824, 0.25], ["Hf", "12k", 0.2005, 0.401, 0.0557], ["Re", "2a", 0, 0, 0], ["Re", "6h", 0.8902, 0.7804, 0.25], ["B", "2c", "1/3", "2/3", 0.25]], "relaxed_in": "r²SCAN", "starting_structure": "a calculated one from the Materials Project"}, "values": {"filled_shells": {"Hf 5d": {"electrons_per_atom": 3.0, "centre_eV": -2.1, "lower_mark_eV": -4.6, "upper_mark_eV": -0.6}, "Re 5d": {"electrons_per_atom": 5.9, "centre_eV": -2.83, "lower_mark_eV": -5.0, "upper_mark_eV": -1.0}, "B 2p": {"electrons_per_atom": 2.8, "centre_eV": -2.49, "lower_mark_eV": -4.9, "upper_mark_eV": -0.9}}, "states_at_the_fermi_level_per_eV_per_atom": 0.55, "mean_states_per_eV_per_atom_in_ranges_from_the_fermi_level": {"−1.5 to 0 eV": 0.76, "−0.3 to 0 eV": 0.54, "0 to 0.3 eV": 0.64, "0 to 1.5 eV": 0.94}, "shares_at_the_fermi_level_percent": {"Hf 5d": 63, "Re 5d": 22, "B 2p": 1, "the rest": 14}, "states_at_the_fermi_level_per_eV_per_atom_of_its_element": {"Hf 5d": 0.54, "Re 5d": 0.43, "B 2p": 0.059}}, "ground_state": {"method": "r²SCAN", "program": "our DFT code", "energy_above_hull_meV_per_atom": 0, "magnetic_order": "none"}, "notes_on_the_results": {"notes": ["Within 1.5 eV of the Fermi level the density of states, per eV and atom and averaged over about 0.1 eV, is highest (1.44) at +1.25 eV. Within 1.5 eV of the Fermi level it is lowest (0.51) at −0.15 eV."]}, "run_times": {"this_property": ["Our DFT code, r²SCAN single point with density of states (28 atoms, 100 k-points, 648-point k-mesh for the density of states): 2.1 min on 16 vCPUs (Intel Xeon)."]}}